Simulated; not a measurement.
{"formula": "ZnS", "space_group": "P3m1", "property": "Bader charges", "method": {"name": "r²SCAN, with Bader's analysis of the density", "program": "our DFT code", "known_error": "In our tests on over 100 crystals, our DFT code's and VASP's mean charges of an element differed by 0.01 e in the median, and by about 0.3 e at most, in perchlorates, where our DFT code's match a calculation with all the electrons."}, "notes": ["A Bader charge is not an oxidation state: in a salt it's usually smaller, and in an alloy it also counts how the atoms share the space.", "Our own script averages the atoms' charges, and gives any maximum of the density on a bond between two like atoms of a non-metal or metalloid to those atoms.", "The remaining notes are on the crystal's structure and ground state.", "The gap in r²SCAN is typically 20 to 30% too narrow, by our tests."], "values": {"mean_charges_e": {"Zn": 0.97, "S": -0.97}, "mean_basin_volumes_Å3": {"Zn": 13.1, "S": 26.0}}, "structure": {"cell": {"a": 3.81, "c": 74.732}, "sites": [["Zn", "1a", 0, 0, 0], ["Zn", "1a", 0, 0, 0.0834], ["Zn", "1a", 0, 0, 0.2083], ["Zn", "1a", 0, 0, 0.2917], ["Zn", "1a", 0, 0, 0.4166], ["Zn", "1a", 0, 0, 0.5833], ["Zn", "1a", 0, 0, 0.75], ["Zn", "1a", 0, 0, 0.8334], ["Zn", "1b", "1/3", "2/3", 0.0417], ["Zn", "1b", "1/3", "2/3", 0.1667], ["Zn", "1b", "1/3", "2/3", 0.3333], ["Zn", "1b", "1/3", "2/3", 0.4583], ["Zn", "1b", "1/3", "2/3", 0.5417], ["Zn", "1b", "1/3", "2/3", 0.6666], ["Zn", "1b", "1/3", "2/3", 0.7917], ["Zn", "1b", "1/3", "2/3", 0.9167], ["Zn", "1c", "2/3", "1/3", 0.125], ["Zn", "1c", "2/3", "1/3", 0.25], ["Zn", "1c", "2/3", "1/3", 0.375], ["Zn", "1c", "2/3", "1/3", 0.5], ["Zn", "1c", "2/3", "1/3", 0.6249], ["Zn", "1c", "2/3", "1/3", 0.7083], ["Zn", "1c", "2/3", "1/3", 0.875], ["Zn", "1c", "2/3", "1/3", 0.9584], ["S", "1a", 0, 0, 0.0522], ["S", "1a", 0, 0, 0.1771], ["S", "1a", 0, 0, 0.2605], ["S", "1a", 0, 0, 0.3854], ["S", "1a", 0, 0, 0.5521], ["S", "1a", 0, 0, 0.7187], ["S", "1a", 0, 0, 0.8021], ["S", "1a", 0, 0, 0.9688], ["S", "1b", "1/3", "2/3", 0.0104], ["S", "1b", "1/3", "2/3", 0.1354], ["S", "1b", "1/3", "2/3", 0.3021], ["S", "1b", "1/3", "2/3", 0.427], ["S", "1b", "1/3", "2/3", 0.5104], ["S", "1b", "1/3", "2/3", 0.6353], ["S", "1b", "1/3", "2/3", 0.7604], ["S", "1b", "1/3", "2/3", 0.8854], ["S", "1c", "2/3", "1/3", 0.0938], ["S", "1c", "2/3", "1/3", 0.2187], ["S", "1c", "2/3", "1/3", 0.3438], ["S", "1c", "2/3", "1/3", 0.4687], ["S", "1c", "2/3", "1/3", 0.5937], ["S", "1c", "2/3", "1/3", 0.6771], ["S", "1c", "2/3", "1/3", 0.8438], ["S", "1c", "2/3", "1/3", 0.9272]], "relaxed_in": "r²SCAN", "starting_structure": "a calculated one from the Materials Project"}, "ground_state": {"method": "r²SCAN", "program": "our DFT code", "energy_above_hull_meV_per_atom": 0, "magnetic_order": "none"}, "run_times": {"this_property": ["Our DFT code, r²SCAN single point with Bader charges (48 atoms, 100 k-points): 67 s on 16 vCPUs (Intel Xeon)."]}}